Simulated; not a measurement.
{"formula": "RbOH·H2O", "space_group": "Cmc2_1", "property": "spontaneous polarisation and its reversal", "method": {"name": "r²SCAN, by the Berry phase along a path from a relaxed non-polar structure, at 0 K", "program": "The DFT code, with our own scripts for that structure, the path, the branch and the barrier", "known_error": "In our only test against measurement of a route that moves protons, the tilting of thiourea's molecules, the polarisation was 1.9 times the measured one, and in ice a route that passes them between molecules gave one opposite to the molecules' own dipoles."}, "notes": ["The polarisation by this route is the change from the reference, a non-polar structure halfway to the reversed crystal, on the one branch that the Berry phase follows over 6 points of a path from there to the crystal, which are interpolated and not relaxed. It is the charge that this route carries, and one that moves other atoms, or turns whole molecules, can give another size or the opposite sign.", "Protons move on this route. One that turns whole molecules or groups right over isn't tried, and may be far easier, with a polarisation of another size or the opposite sign.", "The reference was relaxed with its symmetry held, and is given with its own axes, origin and order of sites.", "The reference is the top of the path. Another route could be easier.", "The ideal field comes from the path's steepest slope of the energy against the polarisation, with the whole crystal turning over at once. Real crystals switch at far lower fields, by moving the walls between domains, if they don't break down first.", "References were sought only in the crystal's primitive cell. An antipolar order that needs a larger cell wasn't tried, and could lie far lower, even below the crystal.", "The remaining notes are on the crystal's structure and ground state.", "The gap in r²SCAN is typically 20 to 30% too narrow, by our tests."], "caution": "Some of these results are doubtful; see the notes after them.", "values": {"spontaneous_polarisation_μC_per_cm2": null, "switching_barrier_upper_bound_meV_per_atom": 125, "polar_well_depth_upper_bound_meV_per_atom": 125, "ideal_switching_field_upper_bound_MV_per_cm": 132, "polarisation_by_this_route_μC_per_cm2": 31.0, "its_components_along_the_axes_μC_per_cm2": {"c": -31.0}, "quanta_between_branches_μC_per_cm2": {"c": 69.5}, "shifts_along_the_polarisation_Å": {"Rb": 0.27, "O1": 0.33, "O2": -0.33, "H1": 0.23, "H2": 0.06}, "reference_band_gap_eV": 4.83, "reference_energy_above_the_crystal_meV_per_atom": 125, "reference_structure": {"space_group": "Cmcm", "cell": {"a": 4.794, "b": 10.053, "c": 4.747}, "sites": [["Rb", "4c", 0, 0.2593, 0.25], ["O", "4c", 0, 0.59, 0.25], ["O", "4c", 0, 0.9609, 0.25], ["H", "4a", 0, 0, 0], ["H", "8g", 0.1689, 0.5316, 0.25]]}}, "structure": {"cell": {"a": 4.225, "b": 10.909, "c": 5.973}, "sites": [["Rb", "4a", 0, 0.1526, 0], ["O", "4a", 0, 0.1592, 0.4905], ["O", "4a", 0, 0.4666, 0.1015], ["H", "4a", 0, 0.4892, 0.2582], ["H", "8b", 0.1914, 0.1088, 0.5355]], "relaxed_in": "r²SCAN", "starting_structure": "a calculated one from the Materials Project"}, "ground_state": {"method": "r²SCAN", "program": "dft", "energy_above_hull_meV_per_atom": 0, "magnetic_order": "none"}, "notes_on_the_results": {"notes": ["The polarisation is given as this route's and not as the crystal's, since the route carries so little charge for its barrier that a field is unlikely to drive it.", "The shifts of the crystal's sites run from the reference to the crystal, and are measured from the mean of the O atoms. The largest shift in any direction is 1.00 Å, of Rb.", "The path has a gap at every point that was calculated.", "The search went on to far references, which take a large shear, or a shift of over 1.2 Å for some atom or 0.56 Å as a root mean square. Their paths' values are printed only for comparison, since a real crystal may well not switch by so long a route.", "A far one, in space group C2/c, lies 129 meV per atom above the crystal. Its unrelaxed path's barrier is 129 meV per atom, and it carries 31.0 μC/cm²."]}, "run_times": {"this_property": ["r²SCAN relaxation, 4 runs (12 atoms): from 9 s (96 k-points, 2 steps) to 21 s (80 k-points, 16 steps) on 4 vCPUs (AMD EPYC), summing to 59 s.", "r²SCAN single point, 2 runs (12 atoms, 320 k-points): 12 to 13 s each on 4 vCPUs (AMD EPYC).", "r²SCAN single point with band energies, 3 runs (12 atoms): from 8 s (96 k-points, bands at 8 k-points) to 13 s (81 k-points, bands at 22 k-points) on 4 vCPUs (AMD EPYC), summing to 30 s.", "r²SCAN single point with band energies (12 atoms, 81 k-points, bands at 174 k-points): 6 s on 16 vCPUs (AMD EPYC).", "r²SCAN single point with Berry-phase polarisation, 17 runs (12 atoms): from 15 s (6×6×6 k-mesh) to 43 s (245 k-points) on 4 vCPUs (AMD EPYC), summing to 7.5 min.", "Together these used 39 vCPU-minutes."]}}